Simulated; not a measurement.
{"formula": "InSbS3", "space_group": "Pnma", "property": "point defect", "of": {"defect": "S on Sb's site"}, "method": {"name": "DD-RSH-CAM supercell at one k-point, with the atoms relaxed from where r²SCAN+rVV10 left them after a search in PBEsol, and corrected for its size, with r²SCAN+rVV10's changes of energy in a larger supercell of 120 atoms", "program": "VASP 6.6.1, with our DFT code for the band gap and the permittivities, and pydefect 0.10.1 for the correction", "known_error": "This sort of defect wasn't checked systematically, but donors' levels deeper than 0.1 eV were 0.4 eV from measured ones on average, and anion vacancies' 0.2 eV; those tests had no larger supercell and no relaxation in the hybrid."}, "notes": ["Charges from +1 to −1 were calculated, in a supercell of 60 atoms whose images lie 10.1 Å apart. There, at one mean-value k-point, away from Γ, VASP relaxed eleven defect structures with PBEsol, and then, with r²SCAN+rVV10, the best at each charge that the defect held. A relaxation stops, often at its first step in the second functional, once it is predicted to gain under 4 meV more in the first or 8 meV in the second, and that gain is counted. One that runs out of steps may have up to 50 meV left. The size correction (after Kumagai and Oba) uses a static permittivity of 16 to 37 by axis.", "Only the nearest neighbours are listed, so longer bonds may be left out.", "The remaining notes are on the crystal's structure and ground state.", "The gap in r²SCAN+rVV10 is typically 20 to 30% too narrow, by our tests."], "caution": "The crystal's structure or ground state is in some doubt; see the notes after the results.", "structure": {"cell": {"a": 9.325, "b": 3.824, "c": 13.277}, "sites": [["In", "4c", 0.1526, 0.25, 0.0438], ["Sb", "4c", 0.0268, 0.25, 0.6505], ["S", "4c", 0.001, 0.25, 0.8833], ["S", "4c", 0.1587, 0.25, 0.484], ["S", "4c", 0.3094, 0.25, 0.2082]], "relaxed_in": "r²SCAN+rVV10", "starting_structure": "a calculated one from the Materials Project"}, "values": {"host_band_gap_eV": 2.24, "stable_charges": [1, -1], "further_charges_may_be_stable": true, "transition_levels": [{"charges": "+1/-1", "above_valence_band_eV": 1.04, "below_conduction_band_eV": 1.2}]}, "ground_state": {"method": "r²SCAN+rVV10", "program": "our DFT code", "energy_above_hull_meV_per_atom": 0, "magnetic_order": "none"}, "notes_on_the_results": {"notes": ["VASP then relaxed the perfect cell and four of the defect's structures in DD-RSH-CAM, on the same lattice but without dispersion forces. The perfect cell's atoms moved by up to 0.06 Å, which gained 0.40 eV, and the defect's structures were given the same moves beforehand. The valence-band top is the perfect cell's highest level, moved by r²SCAN's step from its k-point to the true top. The gap of 2.24 eV is DD-RSH-CAM's by our DFT code on r²SCAN's structure, less the 0.04 eV by which relaxing narrowed it at the cell's k-point. These values leave out spin–orbit coupling, which narrows the ground state's gap by 0.03 eV. DD-RSH-CAM's share of exact exchange falls from 100% at short range to 12% at long range, which is the inverse of the crystal's electronic permittivity, and is half way between at 0.4 Å.", "With r²SCAN+rVV10, VASP also relaxed the states that are stable or nearly so in a larger supercell, of 120 atoms whose images lie 14.8 Å apart, and corrected them likewise. That changed their energies by −0.07 eV at +1, −0.03 eV at 0 and −0.06 eV at −1. DD-RSH-CAM wasn't run in that cell, and its energies at those charges are given the same changes.", "As the Fermi level rises through the gap, the defect's charge goes from +1 to −1. (+1/−1) lies 1.04 eV above the valence-band top and 1.20 eV below the conduction-band bottom. It takes more than one electron at once, but there the charge 0 lies 0.09 eV higher, so near that a negative U isn't shown.", "Counting from the valence-band top, the study from r²SCAN+rVV10's energies, in HSE06's gap of 2.1 eV, has (+1/0) at 0.91 eV; (0/−1) at 0.93 eV. That puts (+1/0) 1.22 eV and (0/−1) 1.20 eV below HSE06's conduction-band bottom.", "At a charge of +1, it has 3 S at 2.05 Å, where Sb had 3 S at 2.46 to 2.53 Å, and lies 0.5 Å off the site. At a charge of −1, it has 2 S at 2.04 Å, where Sb had 3 S at 2.46 to 2.53 Å (of which 1 S is now 3.27 Å away), and lies 0.5 Å off the site.", "The defect's own relaxation in DD-RSH-CAM gained 0.07 eV at +1, 0.03 eV at 0 and 0.04 eV at −1.", "The following capture's numbers are only for information, and aren't settled, since one of its two states isn't counted as stable. At a charge of 0 the defect can capture a hole from the valence-band top, which frees 1.12 eV. The atoms then move, by 8.1 amu^½ Å in mass-weighted distance, and give 0.82 eV to phonons, so the emission peaks at 0.30 eV. Of that relaxation, 0.11 eV is the correction for the cell's size, mostly for the ions' polarisation beyond it. The motion and its forces are only those within the cell. By the forces that set off that motion, the phonons' mean energy is 14 meV, and so the Huang–Rhys factor is 58. That makes the band 0.25 eV wide at half its height in the cold, and 0.49 eV at 300 K. The two states' parabolas cross 0.03 eV up, which is the classical barrier to capture without light. Any error in DD-RSH-CAM's gap passes into these energies. This capture is at the level (+1/0), 1.12 eV above the valence-band top and 1.11 eV below the conduction-band bottom. That isn't among the levels above, since the state at a charge of 0 misses being stable by 0.09 eV where it comes nearest. In that state, with one unpaired electron and 64% of the atoms' spin on two S, it has 2 S at 2.02 Å, where Sb had 3 S at 2.46 to 2.53 Å (of which 1 S is now 2.98 Å away), and lies 0.5 Å off the site.", "The remaining notes are on the crystal's structure and ground state.", "Learned potentials relaxed some other structures of this formula and put them higher, and DFT didn't calculate them, so one may still be lower."]}, "run_times": {"this_property": ["Our DFT code, r²SCAN DFPT permittivity and Born charges with their ground state (20 atoms, 36 k-points, further k-points of its own for the field's response): 55 s on 16 vCPUs (AMD EPYC).", "Our DFT code, RPA@r²SCAN dielectric matrix at one q-point with its ground state (20 atoms, 2 k-points, 1,975 empty bands, 150 eV screening cutoff): 87 s on 16 vCPUs (AMD EPYC).", "Our DFT code, DD-RSH-CAM single point (20 atoms, 24 k-points): 2.7 min on 16 vCPUs (AMD EPYC).", "Our DFT code, DD-RSH-CAM's screened stand-in single point with band energies (20 atoms, 24 k-points, bands at 7 k-points): 4.9 min on 16 vCPUs (AMD EPYC).", "Our DFT code, r²SCAN single point, 2 runs (20 atoms): 11 s (20 k-points) and 27 s (84 k-points) on 4 vCPUs (AMD EPYC).", "Our DFT code, r²SCAN single point with band energies, 2 runs (20 atoms, 20 k-points): 8 s (bands at 24 k-points) and 14 s (bands at 67 k-points) on 16 vCPUs (AMD EPYC).", "Our DFT code, r²SCAN single point with band energies (20 atoms, 48 k-points, bands at 4 k-points): 20 s on 4 vCPUs (AMD EPYC).", "Our DFT code, HSE06 single point with band energies (20 atoms, 24 k-points, bands at 7 k-points): 4.7 min on 16 vCPUs (AMD EPYC).", "Our DFT code, r²SCAN DFPT Γ-point phonons, permittivity and Born charges with their ground state (20 atoms, 36 k-points, further k-points of its own for the field's response): 95 s on 16 vCPUs (AMD EPYC).", "pydefect, finite-size charge corrections, 24 runs: 2 to 6 s each on 4 vCPUs, summing to 78 s.", "Its runs, timed or not, include those on the perfect crystal, and the semilocal search for the defect's structures."]}}